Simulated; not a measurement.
{"reaction": "[Y(NMe2)3]2 → 2 Y(NMe2)3", "what": "Splitting the dimer of tris(dimethylamido)yttrium, in the gas", "ligands": {"NMe2": "dimethylamido"}, "about": "Each species is calculated as one uncharged molecule in vacuum, in its lowest form found, whatever its form in a real solid, liquid or vapour. Molecules are chosen to fill series, and some have never been made.", "series": ["Splitting the dimer of M(NMe2)3, in the gas", "Splitting the dimer of YZ3, in the gas"], "method": {"program": "The DFT code, in Gaussian basis sets, with all electrons and scalar relativity (X2C).", "structures": "Shapes, conformers and spins were searched with the learned potential OrbMol-v2. The lowest few of each spin were then relaxed in PBE0-D3(BJ), which also gave the harmonic vibrations. That used x2c-TZVPPall on C and H, and the energies' basis on other atoms.", "energies": "Single points on those structures, each with a search for lower electronic states, in x2c-TZVPPall (quadruple zeta from K on) with added diffuse functions, and with no counterpoise correction. Open shells are unrestricted, and so is a singlet where that lowers it. Each species has the spin that is lowest in ωB97M-V, which is the main method. ωB97M(2) is a double hybrid.", "thermal_terms": "An ideal gas at 1 bar, of rigid rotors with PBE0-D3(BJ)'s unscaled harmonic vibrations. The entropy of modes under about 100 cm⁻¹ is damped by Grimme's formula. Only one conformer counts, so entropies and free energies of floppy molecules are rough. All the methods share these terms, and the spin–orbit shift.", "charges_and_bond_orders": "Intrinsic charges and spin populations come from the DFT code's own form of intrinsic atomic orbitals, and bond orders are Wiberg–Mayer indices in similar orbitals.", "spin_orbit_coupling": "Its shift is that of self-consistent two-component PBE0, in a triple-zeta basis with spin–orbit core potentials on heavy atoms. A light degenerate radical has its first-order lowering instead, and a free F, Cl or Br atom has its hydride's shift plus that lowering (an atom's from the DFT code's built-in PBE atom)."}, "check_against_measurements": "This reaction counts as unchecked, as the check had too few cases like it. On 20 measured enthalpies of splitting dimers (halides of Li, Na, K, Al, Ga, In, Sn and Fe, and Al2Me6), ωB97M-V is off by a mean of 5 kJ/mol (3.1%), and passes the marks that were set beforehand.", "check_of_the_search": "Of 139 random reactions that were searched again, with 2.5 times the effort and other random starts, 0 of 263 species and 2 of 32 saddles came out over 4 kJ/mol lower. The largest fall in a barrier was 41 kJ/mol (13%). The reaction enthalpies moved by a mean of 0.1 kJ/mol (0.04%). That leaves out 1 whose repeat hadn't ended.", "products_less_reactants": {"enthalpy_at_298_K_kJ_per_mol": {"ωB97M-V": 249.5, "PBE0-D3(BJ)": 241.4, "r²SCAN-D4": 239.9, "ωB97M(2)": 249.7}, "agreement": "The 4 values agree on its sign. They span 10 kJ/mol, or 4% of ωB97M-V's.", "its_parts_kJ_per_mol": {"ωB97M-V electronic energy": 253.3, "spin–orbit shift": 0.0, "PBE0-D3(BJ) zero-point energy": -2.0, "heating to 298 K": -1.8}, "PBE0-D3(BJ)_entropy_at_298_K_J_per_mol_K": 180, "ωB97M-V_Gibbs_energy_at_1_bar_kJ_per_mol": {"298 K": 196, "500 K": 157, "700 K": 119}, "D3(BJ)_dispersion's_part_of_PBE0's_value_kJ_per_mol": 50.3}, "ceilings_on_the_rate": {"method": "A rough ceiling, as no path was searched: the equilibrium constant, times the rate at which the two products would rejoin if every collision of hard spheres 5 Å across did so, and at most kT/h. A barrier to rejoining, a change of spin or the need to line up makes the real rate lower, perhaps by powers of ten. It's the forward rate alone, in the high-pressure limit, so a small molecule at a reactor's pressure can be far slower, and a surface far faster. The rates aren't checked against measurements, and an error of 10 kJ/mol changes one 8-fold at 300 °C. The methods share their entropies, whose error can be tenfold too, and isn't in the spread.", "200 °C": {"log10_of_the_rate_per_s": {"ωB97M-V": -8.7, "PBE0-D3(BJ)": -7.8, "r²SCAN-D4": -7.6, "ωB97M(2)": -8.7}, "spread_across_methods_in_powers_of_ten": 1.1, "in_ωB97M-V": {"set_by": "the products' parting", "ΔH_kJ_per_mol": 246, "log10_of_the_prefactor_of_exp(−ΔH/RT)_per_s": 18.5}}, "300 °C": {"log10_of_the_rate_per_s": {"ωB97M-V": -3.8, "PBE0-D3(BJ)": -3.1, "r²SCAN-D4": -3.0, "ωB97M(2)": -3.9}, "spread_across_methods_in_powers_of_ten": 0.9, "in_ωB97M-V": {"set_by": "the products' parting", "ΔH_kJ_per_mol": 245, "log10_of_the_prefactor_of_exp(−ΔH/RT)_per_s": 18.5}}, "400 °C": {"log10_of_the_rate_per_s": {"ωB97M-V": -0.5, "PBE0-D3(BJ)": 0.2, "r²SCAN-D4": 0.3, "ωB97M(2)": -0.5}, "spread_across_methods_in_powers_of_ten": 0.8, "in_ωB97M-V": {"set_by": "the products' parting", "ΔH_kJ_per_mol": 243, "log10_of_the_prefactor_of_exp(−ΔH/RT)_per_s": 18.4}}}, "species": [{"species": "[Y(NMe2)3]2", "name": "tris(dimethylamido)yttrium dimer", "formula": "C12H36N6Y2", "spin": "singlet", "starts_relaxed": {"by the learned potential": 88, "by DFT, until clearly higher": 4}, "in_PBE0-D3(BJ)": {"bonds_to_the_centre": [{"ligand": "NMe2", "count": 4, "distances_Å": {"Y–N": 2.15}, "bond_order": 0.86, "relaxed_force_constant_N_per_m": 219, "ligand's_intrinsic_charge_e": -0.41}, {"ligand": "NMe2", "count": 2, "binds": "bridging", "distances_Å": {"Y–N": [2.351, 2.379]}, "sum_of_those_bonds'_orders": 0.93, "ligand's_intrinsic_charge_e": -0.39}], "angles_degrees": {"N–Y–N": [83, 107, 109, 115, 117, 119]}, "distance_between_the_centres_Å": 3.494, "bond_order_between_the_centres": 0.03, "centre's_charge_e": {"intrinsic": 1.21, "Bader": 2.08}, "dipole_moment_D": 0.56, "highest_filled_level_eV": -5.44, "orbital_gap_eV": 4.64, "zero_point_energy_kJ_per_mol": 1271.7, "entropy_at_298_K_J_per_mol_K": 870, "strongest_harmonic_infrared_bands_[cm⁻¹,km/mol]": [[972, 302], [2936, 581], [2940, 294], [2957, 569], [2986, 304]], "atoms_Å": "Y 0.000 0.000 0.000; C -1.439 -1.582 -2.599; N -0.598 -0.604 -1.975; C 0.136 0.163 -2.946; H -1.991 -2.157 -1.850; H -2.184 -1.130 -3.273; H -0.866 -2.303 -3.207; H 0.796 0.899 -2.456; H -0.512 0.742 -3.624; H 0.787 -0.461 -3.581; C 0.671 2.374 1.708; N 0.290 2.100 0.349; C 0.235 3.300 -0.435; H -0.036 3.041 2.228; H 0.719 1.452 2.311; H 1.666 2.843 1.788; H 1.205 3.823 -0.473; H -0.495 4.026 -0.041; H -0.056 3.077 -1.466; C -1.489 -2.373 1.280; N -0.797 -1.220 1.844; C -1.636 -0.588 2.852; H -2.473 -2.108 0.863; H -0.907 -2.824 0.466; H -1.663 -3.168 2.018; H -1.129 0.274 3.290; H -1.889 -1.273 3.675; H -2.594 -0.240 2.437; Y 1.357 -1.808 2.664; C 2.511 0.700 4.599; N 1.744 -0.475 4.305; C 0.963 -0.891 5.439; H 3.109 1.004 3.736; H 1.876 1.560 4.871; H 3.208 0.548 5.439; H 0.369 -1.792 5.209; H 0.241 -0.124 5.766; H 1.578 -1.149 6.317; C 3.193 -0.197 0.708; N 2.050 -1.084 0.533; C 2.371 -2.101 -0.460; H 3.463 0.326 -0.220; H 2.978 0.577 1.451; H 4.098 -0.734 1.034; H 3.214 -2.737 -0.152; H 2.643 -1.663 -1.431; H 1.514 -2.757 -0.640; C 1.629 -4.577 4.379; N 1.408 -3.916 3.123; C 1.176 -4.869 2.072; H 2.499 -5.253 4.349; H 1.814 -3.852 5.177; H 0.767 -5.192 4.688; H 1.017 -4.369 1.107; H 0.286 -5.495 2.252; H 2.024 -5.559 1.929"}}, {"species": "Y(NMe2)3", "name": "tris(dimethylamido)yttrium", "formula": "C6H18N3Y", "spin": "singlet", "starts_relaxed": {"by the learned potential": 32, "by DFT, until clearly higher": 1}, "in_PBE0-D3(BJ)": {"bonds_to_the_centre": [{"ligand": "NMe2", "count": 3, "distances_Å": {"Y–N": 2.154}, "bond_order": 0.89, "relaxed_force_constant_N_per_m": 215, "ligand's_intrinsic_charge_e": -0.42}], "angles_degrees": {"N–Y–N": [120]}, "centre's_charge_e": {"intrinsic": 1.27, "Bader": 2.08}, "dipole_moment_D": 0.42, "highest_filled_level_eV": -5.44, "orbital_gap_eV": 4.24, "zero_point_energy_kJ_per_mol": 634.8, "entropy_at_298_K_J_per_mol_K": 525, "strongest_harmonic_infrared_bands_[cm⁻¹,km/mol]": [[975, 390], [1209, 173], [2944, 908], [2968, 361], [3037, 180]], "atoms_Å": "Y 0.000 0.000 0.000; C -3.161 -0.317 0.904; N -2.152 -0.033 -0.080; C -2.758 0.296 -1.346; H -3.844 0.535 1.057; H -3.791 -1.177 0.625; H -2.713 -0.544 1.876; H -3.384 -0.521 -1.738; H -1.997 0.501 -2.111; H -3.401 1.189 -1.290; C 0.235 -1.444 2.709; N 1.023 -0.693 1.764; C 2.375 -0.550 2.233; H 0.172 -0.955 3.694; H -0.795 -1.576 2.352; H 0.638 -2.455 2.882; H 2.978 0.033 1.531; H 2.878 -1.522 2.367; H 2.425 -0.035 3.205; C 0.723 1.732 -2.718; N 1.115 0.939 -1.584; C 2.547 0.784 -1.543; H -0.361 1.875 -2.745; H 1.017 1.271 -3.674; H 1.179 2.735 -2.701; H 2.856 0.167 -0.688; H 2.942 0.290 -2.445; H 3.077 1.746 -1.450"}}], "notes_on_the_results": {"remarks": ["The dimer is bridged by 2 NMe2."]}, "run_times": ["search over shapes, conformers and spins, with the learned potential OrbMol-v2, 2 runs (28 to 56 atoms): 278 to 1,982 s each on 4 vCPUs (AMD EPYC).", "PBE0-D3(BJ) relaxations and vibrations, in the DFT code (56 atoms): 2,510 s on 32 vCPUs (AMD EPYC).", "single points in four functionals, with PBE0's charges and bond orders, in the DFT code (56 atoms): 529 s on 32 vCPUs (AMD EPYC).", "PBE0-D3(BJ) relaxations and vibrations, in the DFT code (28 atoms): 304 s on 16 vCPUs (AMD EPYC).", "single points in four functionals, with PBE0's charges and bond orders, in the DFT code (28 atoms): 166 s on 16 vCPUs (AMD EPYC).", "PBE0 single points without and with spin–orbit coupling, in the DFT code (56 atoms): 104 s on 16 vCPUs (AMD EPYC).", "PBE0 single points without and with spin–orbit coupling, in the DFT code (28 atoms): 29 s on 8 vCPUs (AMD EPYC)."]}